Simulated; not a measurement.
{"formula": "La2BiF11", "space_group": "Ibam", "property": "lattice thermal conductivity", "of": {"temperature_K": 300}, "method": {"name": "harmonic phonons by finite displacements in r²SCAN", "program": "Our DFT code for the forces and phonopy 4.13 for the interpolation, with our own scripts for the force constants and sums", "known_error": "In our tests of r²SCAN, 11 of 136 crystals with a measured structure had an imaginary mode, and in 7 crystals whose lowest mode was at 20i to 73i cm⁻¹, VASP's lay within 9 cm⁻¹ of it."}, "notes": ["Wavevectors q are in the reciprocal axes of the conventional cell.", "The vibrations are calculated without spin–orbit coupling, which can shift them with such heavy atoms.", "The remaining notes are on the crystal's structure and ground state.", "The gap of a halide in r²SCAN is typically 25 to 35% too narrow, by our tests."], "caution": "Some of these results are doubtful; see the notes after them.", "values": {"conductivity_W_per_m_K": null}, "structure": {"cell": {"a": 8.489, "b": 10.727, "c": 10.908}, "sites": [["La", "8j", 0.1418, 0.3175, 0], ["Bi", "4a", 0, 0, 0.25], ["F", "4d", 0.5, 0, 0], ["F", "8j", 0.1257, 0.7168, 0], ["F", "16k", 0.0857, 0.1558, 0.1514], ["F", "16k", 0.1909, 0.062, 0.3566]], "relaxed_in": "r²SCAN", "starting_structure": "a calculated one from the Alexandria database"}, "ground_state": {"method": "r²SCAN", "program": "our DFT code", "energy_above_hull_meV_per_atom": 93, "magnetic_order": "none"}, "notes_on_the_results": {"notes": ["No conductivity was calculated, since the Boltzmann equation needs every phonon to be real.", "There are imaginary modes at 5 of the 5 wavevectors that were calculated. The lowest calculated mode is 75i cm⁻¹ at the zone-boundary point q = (0, 0, 1). It has 100% of its kinetic energy on F, and moves the atoms mostly along c. F moves furthest. So the crystal would distort at 0 K, unless zero-point motion prevents it. Heat can make such a structure stable, which harmonic phonons can't show."]}, "run_times": {"this_property": ["Our DFT code, r²SCAN single point, 108 runs: from 13 s (28 atoms, 4×4×4 k-mesh) to 2.3 min (56 atoms, 32 k-points) on 16 vCPUs, summing to 76 min.", "Our DFT code, r²SCAN DFPT permittivity and Born charges with their ground state (28 atoms, 32 k-points, further k-points of its own for the field's response): 34 s on 16 vCPUs (AMD EPYC).", "phonopy, phonon spectrum and thermal properties from given force constants (28 atoms): 19 s on 4 vCPUs (Intel Xeon).", "phonopy, phonon density of states from given force constants (28 atoms): 7 s on 4 vCPUs (Intel Xeon).", "Together these used 20 vCPU-hours."]}}